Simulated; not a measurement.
{"formula": "YCu2O4", "space_group": "C2/c", "property": "effective masses", "method": {"name": "r²SCAN without spin–orbit coupling or phonons, as the bare bands' conductivity masses, averaged over each edge's carriers at 300 K", "program": "The DFT code and BoltzTraP2 26.3.1"}, "notes": ["A carrier's mass is the harmonic mean over directions.", "The distance to the next band is the least at one k-point, among the states within 0.1 eV of the edge.", "The moments are held in their order, which a real crystal may have lost at 300 K. Another order, even of nearly the same energy, can halve or double a heavy mass.", "Coordinates of k are in the reciprocal axes of the conventional cell.", "The remaining notes are on the crystal's structure and ground state.", "r²SCAN can choose the wrong magnetic order, or give one to a crystal that really has none."], "caution": "Some of these results are doubtful; see the notes after them.", "values": {"electron_mass_mₑ": 1.1, "electron_masses_by_direction_mₑ": {"at 17° from c": 0.7, "along b": 0.93, "at 17° from the normal to the bc plane": 7.8}, "electron_density_of_states_mass_mₑ": 1.6, "effective_density_of_conduction_states_at_300_K_per_cm3": 4.9e+19, "conduction_bottom_at": "zone-boundary point k = (0, 1, 0)", "distance_to_the_next_conduction_band_of_its_spin_eV": 0.49, "hole_mass_mₑ": 5.2, "hole_masses_by_direction_mₑ": {"along b": 3.6, "normal to the bc plane": 4.9, "along c": 11}, "hole_density_of_states_mass_mₑ": 7.5, "effective_density_of_valence_states_at_300_K_per_cm3": 5.2e+20, "valence_top_at": "near k = (0.37, 0.73, −0.1)", "distance_to_the_next_valence_band_of_its_spin_eV": 0.86}, "structure": {"cell": {"a": 7.847, "b": 9.557, "c": 5.601, "beta": 133.7}, "sites": [["Y", "4e", 0, 0.3752, 0.25], ["Cu", "4a", 0, 0, 0], ["Cu", "4c", 0.25, 0.25, 0], ["O", "8f", 0.1536, 0.1785, 0.1951], ["O", "8f", 0.2104, 0.4251, 0.0997]], "relaxed_in": "r²SCAN", "starting_structure": "a calculated one from the Materials Project"}, "ground_state": {"method": "r²SCAN", "program": "dft", "energy_above_hull_meV_per_atom": 0, "magnetic_order": "antiferromagnetic"}, "notes_on_the_results": {"notes": ["The gap of these bands, 0.39 eV, is well under HSE06's, 1.84, but HSE06 can overstate the gaps of such compounds, so either may be the nearer.", "The real crystal may be a metal, without these band edges.", "The remaining notes are on the crystal's structure and ground state.", "Without a U, the gap in r²SCAN of a compound with moments on an open d shell can be several times too narrow."], "on_the_method": {"known_error": "We have no test on magnets or on bands as narrow as its holes', whose masses depend strongly on the functional, and whose real carriers often hop as small polarons."}}, "run_times": {"this_property": ["r²SCAN single point with band energies, 6 runs (14 atoms, 245 k-points, spin-polarised): from 26 s (bands at 1 k-point) to 60 s (bands at 267 k-points) on 16 vCPUs, summing to 4.4 min.", "BoltzTraP2, band interpolation and Boltzmann transport (14 atoms, 6 bands, 705 irreducible k-points): 17 s on 4 vCPUs (AMD EPYC).", "Together these used 72 vCPU-minutes."]}}